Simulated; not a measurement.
{"formula": "ScZr3N", "space_group": "Pm-3m", "property": "optical response and colour of a metal", "method": {"name": "r²SCAN", "program": "dft", "known_error": "In our tests on 21 metals, its reflectance near 633 nm missed the measured one by 4 percentage points in the median, but by 19 to 28 in copper, TiN and AuAl₂, and in an earlier test by 38 in VN."}, "notes": ["The spectrum is that of independent particles, without local fields or spin–orbit coupling. The free electrons' damping isn't calculated, but taken as 0.1 eV. The transitions between bands are smeared by 0.1 eV, and their lifetimes, which would smooth peaks and dips, are left out.", "A reflectance is a flat surface's at normal incidence, and the colour is that of its mirror reflection in daylight. They and ε are means over polarisations. The film is free-standing and has that mean ε, and the sunlight is AM1.5G. The sphere is far smaller than the wavelength, and a value for a range is a mean over photon energy. The dip is the lowest clear local minimum from 390 to 750 nm, and its place is only rough.", "The lowest plasmon is taken as the first energy at which ε₁ rises through zero with an ε₂ under 2, or under 5 if that zero is sharp. The strongest peak of energy loss can lie far higher."], "values": {"unscreened_plasma_energy_of_free_electrons_eV": 3.41, "lowest_plasmon_eV": 6.83, "interband_onset_eV": null, "reflectance_percent": {"450 nm": 50, "550 nm": 43, "633 nm": 45, "650 nm": 44}, "permittivity_at_633_nm": {"ε1": 3.5, "ε2": 15}, "dip_in_reflectance": {"wavelength_nm": 540, "reflectance_percent": 43}, "interband_ε2": {"0.5 eV": 69, "0.75 eV": 46, "1 eV": 28, "1.25 eV": 21, "1.5 eV": 22, "2 eV": 15, "3 eV": 19, "5 eV": 6.0}, "colour_CIELAB": {"L*": 73, "a*": 3, "b*": -4, "C*": 5}, "sunlight_absorbed_by_an_opaque_piece_percent": 44, "daylight_through_a_10_nm_film_percent": 30, "absorption_of_a_small_sphere_in_water_um2_per_um3": {"400 to 700 nm": 14, "700 to 1350 nm": 6.9}, "mean_interband_ε2_from_800_to_2500_nm": 34}, "structure": {"cell": {"a": 4.567}, "sites": [["Sc", "1a", 0, 0, 0], ["Zr", "3c", 0, 0.5, 0.5], ["N", "1b", 0.5, 0.5, 0.5]], "relaxed_in": "r²SCAN", "starting_structure": "a calculated one from the Alexandria database"}, "ground_state": {"method": "r²SCAN", "program": "dft", "energy_above_hull_meV_per_atom": 105, "magnetic_order": "none"}, "notes_on_the_results": {"notes": ["The mean ε₁ first rises through zero at 1.81 eV, but with an ε₂ of 13 that is too damped to count as a plasmon. The lowest zero that is sharp, or has little loss, is the plasmon at 6.83 eV.", "Up to 8 eV, the mean ε₂ of the transitions between bands has local peaks of 19 at 3.0 eV and 7.5 at 5.4 eV. It is already over 1 at 0.3 eV, the lowest energy that is looked at, so no onset is given. A clear window, in which it stays under 1 just above the plasmon, is looked for only where the plasmon lies under 5 eV.", "Between 0.5 and 5 eV, a small sphere of it in water absorbs with its most prominent peak at 4.60 eV, where its cross-section for each volume is 77 μm² per μm³ and ε is −1.6 + 5.8i. The sphere's plasmon needs ε₁ near −3.5 and a small ε₂."]}, "run_times": {"this_property": ["r²SCAN single point with independent-particle optics (5 atoms, 686 k-points, 49 empty bands): 1.9 min on 4 vCPUs (AMD EPYC)."]}}